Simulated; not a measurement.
{"formula": "CsBi(SeO4)2", "space_group": "R-3", "property": "spin–orbit splittings at the band edges", "method": {"name": "r²SCAN with spin–orbit coupling", "program": "dft", "known_error": "In our tests on 11 semiconductors with no atom heavier than tellurium, r²SCAN's split-off energies were typically 5% under the measured ones (in Carrier and Wei, arXiv:cond-mat/0403409), while its gaps are usually too narrow, and its spin splittings have had only one test against measurement (Sakano et al., arXiv:1205.3005)."}, "notes": ["The bands, and so the gap, were made self-consistent with spin–orbit coupling, with no atom moved.", "The crystal has an inversion, which with time reversal keeps every level twofold, so no band's spins are split.", "Coordinates of k are in the reciprocal axes of the conventional cell.", "The remaining notes are on the crystal's structure and ground state.", "With spin–orbit coupling a gap in r²SCAN is usually too narrow, so it needn't be nearer the real one than the gap without."], "structure": {"cell": {"a": 5.341, "c": 26.951}, "sites": [["Cs", "3a", 0, 0, 0], ["Bi", "3b", 0, 0, 0.5], ["Se", "6c", 0, 0, 0.24], ["O", "6c", 0, 0, 0.3], ["O", "18f", 0.0027, 0.2931, 0.2187]], "relaxed_in": "r²SCAN", "starting_structure": "a calculated one from the Alexandria database"}, "values": {"r²SCAN_gap_without_the_coupling_eV": 3.87, "r²SCAN_gap_with_the_coupling_eV": 3.42, "valence_top_at": "near k = (0.28, −0.26, 0.37)", "conduction_bottom_at": "zone-boundary point k = (0, 0, 1.5)", "valence_spin_splitting_meV": 0, "valence_spin_splitting_coefficient_α_eV_Å": 0, "conduction_spin_splitting_meV": 0, "conduction_spin_splitting_coefficient_α_eV_Å": 0}, "ground_state": {"method": "r²SCAN", "program": "dft", "energy_above_hull_meV_per_atom": 0, "magnetic_order": "none"}, "notes_on_the_results": {"notes": ["Without the coupling, neither edge is a threefold level that lies clear of the other bands, so no split-off energy is given.", "The remaining notes are on the crystal's structure and ground state.", "Without spin–orbit coupling, a wide gap in r²SCAN of an oxide of Bi is typically within about 10% of the measured edge of absorption."]}, "run_times": {"this_property": ["r²SCAN+SOC single point with band energies (12 atoms, 49 k-points, with a search for the band edges over many further k-points): 11 s on 16 vCPUs (Intel Xeon)."]}}